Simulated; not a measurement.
{"formula": "FeGe", "space_group": "C2/m", "property": "plasma frequency and Fermi velocity", "method": {"name": "r²SCAN", "program": "The DFT code and BoltzTraP2 26.3.1", "known_error": "In our tests on 28 metals, its plasma frequencies missed the measured ones by 13% in the median and were mostly too high, most of all in the magnets Fe and FeSn, at 1.7 and 2.6 times the measured."}, "notes": ["BoltzTraP2 interpolated the bands from 1403 irreducible k-points. The sums over the Fermi surface are at 300 K, without spin–orbit coupling. The plasma frequency is Drude's, unscreened. All electrons are taken to have one mean free path λ, which isn't calculated. Correlations that make electrons heavier are left out.", "These are the figures of the magnetic order that is given, and can change much with that order.", "The remaining notes are on the crystal's structure and ground state.", "A real form can lie above another if it is made at high pressure or temperature. DFT can also misrank two forms, as r²SCAN puts rutile above anatase, and hcp Co above bcc.", "r²SCAN puts the magnetic metals Cr, Fe and Co too low in energy beside many of their compounds, so one that has been made can seem unstable, most of all where that element is among its competing phases.", "r²SCAN can give a metal moments that are too large, or that the real one lacks, and can choose the wrong order."], "caution": "The crystal's structure or ground state is in some doubt; see the notes after the results.", "structure": {"cell": {"a": 11.756, "b": 4.03, "c": 4.944, "beta": 104.45}, "sites": [["Fe", "2a", 0, 0, 0], ["Fe", "2c", 0, 0, 0.5], ["Fe", "4i", 0.2031, 0, 0.3711], ["Ge", "4i", 0.1898, 0, 0.8573], ["Ge", "4i", 0.4339, 0, 0.7078]], "relaxed_in": "r²SCAN", "starting_structure": "a calculated one from the Materials Project"}, "values": {"plasma_frequency_eV": 4.48, "rms_fermi_velocity_1e5_m_per_s": 4.96, "resistivity_times_mean_free_path_1e-16_ohm_m2": 13.5, "lowest_plasma_frequency_eV": 3.1, "highest_plasma_frequency_eV": 5.77, "resistivity_times_mean_free_path_along_best_axis_1e-16_ohm_m2": 8.59, "resistivity_times_mean_free_path_along_worst_axis_1e-16_ohm_m2": 28.6, "spin_polarisation_of_current_percent": 40}, "ground_state": {"method": "r²SCAN", "program": "dft", "energy_above_hull_meV_per_atom": 79, "magnetic_order": "ferromagnetic"}, "notes_on_the_results": {"notes": ["The plasma frequency is 5.77 eV along b, 4.17 normal to the ab plane and 3.10 along a, with a root mean square of 4.48.", "The resistivity times λ is 8.59 × 10⁻¹⁶ Ω m² along b, 14.1 at 5° from the normal to the ab plane and 28.6 at 5° from a, with a harmonic mean of 13.5.", "The mean plasma frequency is 3.75 eV for the majority spin and 2.45 eV for the minority spin, which add in squares. In these sums the two spins have 0.17 and 0.27 states per eV and atom, with root-mean-square velocities of 6.63 and 3.47 × 10⁵ m/s. With one relaxation time, the current's spin polarisation is 40%, in favour of the majority spin.", "The remaining notes are on the crystal's structure and ground state.", "Another structure of this formula, one from the Materials Project in space group P6/mmm, lies 20 meV per atom below the crystal."]}, "run_times": {"this_property": ["r²SCAN single point with band energies, 6 runs (8 atoms, 800 k-points, spin-polarised): from 41 s (bands at 320 k-points) to 82 s (bands at 702 k-points) on 16 vCPUs (AMD EPYC), summing to 6.0 min.", "BoltzTraP2, band interpolation and Boltzmann transport, 3 runs (8 atoms, 13 bands): from 13 s (208 irreducible k-points) to 19 s (1,403 irreducible k-points) on 4 vCPUs (AMD EPYC), summing to 45 s.", "Together these used 99 vCPU-minutes."]}}